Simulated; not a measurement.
{"material": "monolayer MoTe₂ on Pd(110)", "family": "contacts to monolayer semiconductors", "design": {"channel": "MoTe2", "contact": "Pd", "face": "(110)"}, "system": "monolayer MoTe₂ on Pd(110)", "channel": "MoTe₂", "contact": "Pd", "contact_structure": "fcc", "contact_face": "(110)", "method": "One unstrained sheet on a slab of the contact, relaxed in r²SCAN+rVV10 by our DFT code, with 0.1 eV of Gaussian smearing, from a structure that the learned potential PET-MAD had chosen and relaxed. The Fermi level and the electrostatic potential are from r²SCAN+rVV10 single points in our DFT code. The work of separation is from r²SCAN+rVV10 single points on the whole and its two parts, in our DFT code. The free sheet's HSE06 band edges, from our DFT code, with corrections for spin–orbit coupling and the k-mesh from r²SCAN+rVV10 in VASP 6.6.1 (our patched build), are placed by the electrostatic potential at the sheet's innermost atoms. The values are the cells' weighted mean. The sheet can shift the work function even of this contact's underside, so that is taken from a single point on each bare slab, with the contact's atoms left in place, in r²SCAN+rVV10 in our DFT code. The change in the vacuum level is counted from that bare underside too, so it includes any change that the sheet makes by moving the contact's top atoms.", "check_against_measurements": {"summary": "Against published spectra of 18 monolayers on clean conductors (such as those of Bruix et al.), hole barriers were 0.20 eV off (root mean square, and 0.64 at worst), and the change from one channel to another 0.13 eV off, while three monolayer transistors' electron barriers (Xing et al. and Liu et al.) were 0.16 to 0.63 eV under the calculated ones. The change from one contact to another is much less sure: in those spectra it was 0.23 eV off, no better than predicting no change (0.20), and in devices, mostly of thicker flakes that were calculated as one sheet, it was 0.34 eV off against 0.42, a gain that rests on one laboratory's series, with only 5 of 14 large calculated changes measured at half their size or more. One more measured contact gave no result, as its relaxation didn't settle. A later comparison, with one spectrum each of MoSSe, WSSe, PtTe₂, phosphorene, arsenene and PbI₂ (such as that of Sakano et al.), was worse: their hole barriers were 0.38 eV off (0.73 for phosphorene), and a change of channel 0.41 eV, against 0.73 for predicting none. Beyond those, only the dichalcogenides of Mo and W, PtSe₂, InSe and GaSe were compared. The other properties, the metallic compounds and most of the other contacts weren't.", "properties": {"electron barrier": {"bar": "missed, with an error of 0.23 eV in a change of contact in spectra, against 0.20 for predicting no change, though it met the bar in devices and, over all the spectra, for a change of channel", "least_change_taken_as_resolved": "0.45 eV"}, "hole barrier": {"bar": "missed, with an error of 0.23 eV in a change of contact in spectra, against 0.20 for predicting no change, though it met the bar in devices and, over all the spectra, for a change of channel", "least_change_taken_as_resolved": "0.45 eV"}}, "failed": {"a barrier's change between two contacts, against spectra": "an error in a change of 0.23 eV, against a bar of 0.40 and 0.20 for predicting no change, though it beat that against devices"}}, "limits": "This is an ideal, clean and static contact to an undoped sheet, unlike a metal that is evaporated straight onto one. The free sheet's edges are moved rigidly, which leaves out the contact's screening of the gap and the mixing of their states. Barriers read from transistors can be far lower. Only pure Fe, Co and Ni have spin, and no charge density wave is looked for, though a contact's free top layer can relax into one. A thin slab's work function and the change in its vacuum level swing with its thickness, and the sheet can settle differently on each slab. Here the two slabs' changes are 0.19 eV apart (4.0% of the work function).", "caution": "Some of these results are doubtful; see the notes after them.", "definitions": "The electron barrier is the sheet's conduction edge less the Fermi level, and the hole barrier the Fermi level less its valence edge. The spacing is between the two facing planes of atoms. The work of separation parts the two without letting either relax.", "free_sheet": {"structure": "2H", "lattice_A": [3.539, 3.539], "ionisation_energy_eV": 5.079, "electron_affinity_eV": 3.703}, "values": {"electron_barrier_eV": 0.838, "hole_barrier_eV": 0.538, "work_function_of_slab_underside_eV": 4.862, "vacuum_level_change_on_adding_sheet_eV": -0.392, "rigid_work_of_separation_J_per_m2": 1.703, "spacing_between_outer_planes_A": 2.224}, "cells": [{"contact_thickness": "6 planes", "contact_strains": [0.0347, -0.0201], "area_A2": 86.76, "weight": 0.5, "values": {"electron_barrier_eV": 0.855, "hole_barrier_eV": 0.521, "work_function_of_slab_underside_eV": 4.783, "vacuum_level_change_on_adding_sheet_eV": -0.295, "rigid_work_of_separation_J_per_m2": 1.733, "spacing_between_outer_planes_A": 2.233}, "largest_force_eV_per_A": 0.011, "structure_from_learned_potential": {"cell_A": [[-1.769, 9.194, 0.0], [-8.847, -3.065, 0.0], [0.0, 0.0, 26.672]], "symbols": ["Mo", "Te", "Te", "Mo", "Te", "Te", "Mo", "Te", "Te", "Mo", "Te", "Te", "Mo", "Te", "Te", "Mo", "Te", "Te", "Mo", "Te", "Te", "Mo", "Te", "Te", "Pd", "Pd", "Pd", "Pd", "Pd", "Pd", "Pd", "Pd", "Pd", "Pd", "Pd", "Pd", "Pd", "Pd", "Pd", "Pd", "Pd", "Pd", "Pd", "Pd", "Pd", "Pd", "Pd", "Pd", "Pd", "Pd", "Pd", "Pd", "Pd", "Pd", "Pd", "Pd", "Pd", "Pd", "Pd", "Pd", "Pd", "Pd", "Pd", "Pd", "Pd", "Pd", "Pd", "Pd", "Pd", "Pd", "Pd", "Pd"], "positions_A": [[-11.595, 5.619, 17.822], [-11.557, 7.639, 19.64], [-11.595, 7.658, 15.962], [-13.328, 8.671, 17.894], [-13.361, 10.722, 19.672], [-13.376, 10.738, 16.099], [-8.079, 5.648, 17.839], [-8.06, 7.654, 19.647], [-8.021, 7.638, 15.935], [-9.81, 8.646, 17.837], [-9.837, 10.688, 19.652], [-9.836, 10.735, 16.09], [-11.602, 11.754, 17.872], [-11.603, 13.802, 19.63], [-11.608, 13.788, 15.976], [-4.515, 5.636, 17.879], [-4.5, 7.674, 19.649], [-4.504, 7.61, 15.975], [-6.287, 8.641, 17.862], [-6.266, 10.697, 19.668], [-6.265, 10.709, 16.137], [-8.062, 11.723, 17.899], [-8.081, 13.8, 19.653], [-8.053, 13.769, 16.135], [-4.443, -1.526, 13.883], [-8.139, -0.393, 14.015], [-0.01, -0.002, 13.865], [-3.768, 1.166, 13.724], [-7.512, 2.311, 13.725], [-3.108, 3.826, 13.709], [-6.841, 4.969, 13.7], [-2.452, 6.499, 13.893], [-4.626, 5.772, 12.442], [-6.648, -2.286, 12.463], [-9.112, 4.228, 12.45], [-2.218, -0.767, 12.461], [-6.002, 0.363, 12.449], [-1.491, 1.902, 12.466], [-5.31, 3.06, 12.406], [-0.872, 4.584, 12.452], [-3.096, 3.831, 11.071], [-6.856, 4.98, 11.071], [-7.52, 2.298, 11.071], [-2.433, 6.512, 11.071], [-4.424, -1.532, 11.071], [0.0, 0.0, 11.071], [-3.76, 1.149, 11.071], [-8.183, -0.383, 11.071], [-1.548, 1.915, 9.685], [-5.308, 3.065, 9.685], [-5.972, 0.383, 9.685], [-0.885, 4.597, 9.685], [-4.645, 5.746, 9.685], [-9.068, 4.214, 9.685], [-2.212, -0.766, 9.685], [-6.635, -2.298, 9.685], [0.0, 0.0, 8.262], [-3.76, 1.149, 8.262], [-4.424, -1.532, 8.262], [-8.183, -0.383, 8.262], [-3.096, 3.831, 8.262], [-7.52, 2.298, 8.262], [-2.433, 6.512, 8.262], [-6.856, 4.98, 8.262], [-9.068, 4.214, 7.0], [-2.212, -0.766, 7.0], [-4.645, 5.746, 7.0], [-6.635, -2.298, 7.0], [-1.548, 1.915, 7.0], [-5.972, 0.383, 7.0], [-0.885, 4.597, 7.0], [-5.308, 3.065, 7.0]]}, "structure_after_dft": {"cell_A": [[-1.769, 9.194, 0.0], [-8.847, -3.065, 0.0], [0.0, 0.0, 26.672]], "symbols": ["Mo", "Te", "Te", "Mo", "Te", "Te", "Mo", "Te", "Te", "Mo", "Te", "Te", "Mo", "Te", "Te", "Mo", "Te", "Te", "Mo", "Te", "Te", "Mo", "Te", "Te", "Pd", "Pd", "Pd", "Pd", "Pd", "Pd", "Pd", "Pd", "Pd", "Pd", "Pd", "Pd", "Pd", "Pd", "Pd", "Pd", "Pd", "Pd", "Pd", "Pd", "Pd", "Pd", "Pd", "Pd", "Pd", "Pd", "Pd", "Pd", "Pd", "Pd", "Pd", "Pd", "Pd", "Pd", "Pd", "Pd", "Pd", "Pd", "Pd", "Pd", "Pd", "Pd", "Pd", "Pd", "Pd", "Pd", "Pd", "Pd"], "positions_A": [[-11.606, 5.608, 17.811], [-11.551, 7.642, 19.618], [-11.581, 7.638, 15.966], [-13.31, 8.674, 17.856], [-13.348, 10.729, 19.637], [-13.364, 10.738, 16.078], [-8.08, 5.653, 17.813], [-8.053, 7.657, 19.63], [-8.007, 7.655, 15.946], [-9.795, 8.647, 17.806], [-9.824, 10.702, 19.614], [-9.815, 10.744, 16.065], [-11.59, 11.764, 17.833], [-11.6, 13.803, 19.613], [-11.621, 13.799, 15.974], [-4.51, 5.641, 17.847], [-4.501, 7.665, 19.642], [-4.515, 7.62, 15.977], [-6.274, 8.639, 17.842], [-6.259, 10.711, 19.631], [-6.246, 10.713, 16.114], [-8.046, 11.742, 17.856], [-8.074, 13.805, 19.625], [-8.054, 13.792, 16.11], [-4.435, -1.55, 13.846], [-8.153, -0.405, 14.009], [-0.005, -0.001, 13.844], [-3.782, 1.161, 13.707], [-7.537, 2.3, 13.692], [-3.099, 3.832, 13.696], [-6.822, 4.943, 13.679], [-2.452, 6.526, 13.891], [-4.614, 5.77, 12.44], [-6.646, -2.291, 12.462], [-9.113, 4.234, 12.452], [-2.218, -0.765, 12.46], [-6.012, 0.357, 12.457], [-1.494, 1.896, 12.468], [-5.304, 3.052, 12.411], [-0.881, 4.58, 12.44], [-3.096, 3.831, 11.054], [-6.856, 4.98, 11.054], [-7.52, 2.298, 11.054], [-2.433, 6.512, 11.054], [-4.424, -1.532, 11.054], [0.0, 0.0, 11.054], [-3.76, 1.149, 11.054], [-8.183, -0.383, 11.054], [-1.548, 1.915, 9.706], [-5.308, 3.065, 9.706], [-5.972, 0.383, 9.706], [-0.885, 4.597, 9.706], [-4.645, 5.746, 9.706], [-9.068, 4.214, 9.706], [-2.212, -0.766, 9.706], [-6.635, -2.298, 9.706], [0.0, 0.0, 8.274], [-3.76, 1.149, 8.274], [-4.424, -1.532, 8.274], [-8.183, -0.383, 8.274], [-3.096, 3.831, 8.274], [-7.52, 2.298, 8.274], [-2.433, 6.512, 8.274], [-6.856, 4.98, 8.274], [-9.068, 4.214, 7.038], [-2.212, -0.766, 7.038], [-4.645, 5.746, 7.038], [-6.635, -2.298, 7.038], [-1.548, 1.915, 7.038], [-5.972, 0.383, 7.038], [-0.885, 4.597, 7.038], [-5.308, 3.065, 7.038]]}}, {"contact_thickness": "7 planes", "contact_strains": [0.0347, -0.0201], "area_A2": 86.76, "weight": 0.5, "values": {"electron_barrier_eV": 0.822, "hole_barrier_eV": 0.554, "work_function_of_slab_underside_eV": 4.94, "vacuum_level_change_on_adding_sheet_eV": -0.489, "rigid_work_of_separation_J_per_m2": 1.674, "spacing_between_outer_planes_A": 2.215}, "largest_force_eV_per_A": 0.008, "structure_from_learned_potential": {"cell_A": [[-1.769, 9.194, 0.0], [-8.847, -3.065, 0.0], [0.0, 0.0, 28.055]], "symbols": ["Mo", "Te", "Te", "Mo", "Te", "Te", "Mo", "Te", "Te", "Mo", "Te", "Te", "Mo", "Te", "Te", "Mo", "Te", "Te", "Mo", "Te", "Te", "Mo", "Te", "Te", "Pd", "Pd", "Pd", "Pd", "Pd", "Pd", "Pd", "Pd", "Pd", "Pd", "Pd", "Pd", "Pd", "Pd", "Pd", "Pd", "Pd", "Pd", "Pd", "Pd", "Pd", "Pd", "Pd", "Pd", "Pd", "Pd", "Pd", "Pd", "Pd", "Pd", "Pd", "Pd", "Pd", "Pd", "Pd", "Pd", "Pd", "Pd", "Pd", "Pd", "Pd", "Pd", "Pd", "Pd", "Pd", "Pd", "Pd", "Pd", "Pd", "Pd", "Pd", "Pd", "Pd", "Pd", "Pd", "Pd"], "positions_A": [[-8.534, 7.935, 19.256], [-8.535, 9.984, 21.013], [-8.54, 9.97, 17.364], [-10.296, 10.996, 19.205], [-10.261, 13.014, 21.024], [-10.299, 13.031, 17.338], [-4.995, 7.902, 19.282], [-5.014, 9.979, 21.037], [-4.983, 9.948, 17.52], [-6.78, 11.024, 19.222], [-6.762, 13.029, 21.029], [-6.72, 13.014, 17.316], [-8.515, 14.018, 19.218], [-8.539, 16.06, 21.034], [-8.538, 16.108, 17.472], [-1.413, 7.918, 19.275], [-1.446, 9.967, 21.055], [-1.46, 9.987, 17.482], [-3.216, 11.01, 19.264], [-3.201, 13.049, 21.033], [-3.206, 12.986, 17.366], [-4.988, 14.018, 19.245], [-4.967, 16.073, 21.05], [-4.966, 16.085, 17.517], [-4.412, -1.51, 15.109], [-8.196, -0.402, 15.272], [-0.011, -0.011, 15.089], [-3.752, 1.148, 15.079], [-7.53, 2.296, 15.244], [-3.124, 3.842, 15.263], [-6.813, 4.974, 15.402], [-2.433, 6.527, 15.108], [-4.676, 5.73, 13.842], [-6.618, -2.315, 13.846], [-9.008, 4.2, 13.856], [-2.214, -0.77, 13.798], [-6.016, 0.396, 13.838], [-1.528, 1.942, 13.837], [-5.324, 3.081, 13.851], [-0.891, 4.595, 13.855], [-3.096, 3.831, 12.443], [-6.856, 4.98, 12.443], [-7.52, 2.298, 12.443], [-2.433, 6.512, 12.443], [-4.424, -1.532, 12.443], [0.0, 0.0, 12.443], [-3.76, 1.149, 12.443], [-8.183, -0.383, 12.443], [-1.548, 1.915, 11.071], [-5.308, 3.065, 11.071], [-5.972, 0.383, 11.071], [-0.885, 4.597, 11.071], [-4.645, 5.746, 11.071], [-9.068, 4.214, 11.071], [-2.212, -0.766, 11.071], [-6.635, -2.298, 11.071], [0.0, 0.0, 9.69], [-3.76, 1.149, 9.69], [-4.424, -1.532, 9.69], [-8.183, -0.383, 9.69], [-3.096, 3.831, 9.69], [-7.52, 2.298, 9.69], [-2.433, 6.512, 9.69], [-6.856, 4.98, 9.69], [-9.068, 4.214, 8.269], [-2.212, -0.766, 8.269], [-4.645, 5.746, 8.269], [-6.635, -2.298, 8.269], [-1.548, 1.915, 8.269], [-5.972, 0.383, 8.269], [-0.885, 4.597, 8.269], [-5.308, 3.065, 8.269], [-7.52, 2.298, 7.0], [-2.433, 6.512, 7.0], [-3.096, 3.831, 7.0], [-6.856, 4.98, 7.0], [0.0, 0.0, 7.0], [-4.424, -1.532, 7.0], [-8.183, -0.383, 7.0], [-3.76, 1.149, 7.0]]}, "structure_after_dft": {"cell_A": [[-1.769, 9.194, 0.0], [-8.847, -3.065, 0.0], [0.0, 0.0, 28.055]], "symbols": ["Mo", "Te", "Te", "Mo", "Te", "Te", "Mo", "Te", "Te", "Mo", "Te", "Te", "Mo", "Te", "Te", "Mo", "Te", "Te", "Mo", "Te", "Te", "Mo", "Te", "Te", "Pd", "Pd", "Pd", "Pd", "Pd", "Pd", "Pd", "Pd", "Pd", "Pd", "Pd", "Pd", "Pd", "Pd", "Pd", "Pd", "Pd", "Pd", "Pd", "Pd", "Pd", "Pd", "Pd", "Pd", "Pd", "Pd", "Pd", "Pd", "Pd", "Pd", "Pd", "Pd", "Pd", "Pd", "Pd", "Pd", "Pd", "Pd", "Pd", "Pd", "Pd", "Pd", "Pd", "Pd", "Pd", "Pd", "Pd", "Pd", "Pd", "Pd", "Pd", "Pd", "Pd", "Pd", "Pd", "Pd"], "positions_A": [[-8.517, 7.948, 19.205], [-8.528, 9.986, 20.985], [-8.546, 9.983, 17.345], [-10.302, 10.985, 19.18], [-10.249, 13.018, 20.985], [-10.285, 13.012, 17.327], [-4.974, 7.922, 19.226], [-5.002, 9.985, 20.996], [-4.982, 9.974, 17.486], [-6.777, 11.031, 19.184], [-6.752, 13.035, 20.998], [-6.701, 13.026, 17.31], [-8.494, 14.019, 19.17], [-8.521, 16.074, 20.982], [-8.516, 16.121, 17.437], [-1.391, 7.922, 19.223], [-1.429, 9.976, 21.007], [-1.445, 9.993, 17.45], [-3.208, 11.019, 19.218], [-3.199, 13.044, 21.011], [-3.212, 12.999, 17.35], [-4.974, 14.017, 19.21], [-4.955, 16.087, 21.0], [-4.946, 16.092, 17.482], [-4.434, -1.518, 15.079], [-8.202, -0.376, 15.287], [-0.006, -0.007, 15.083], [-3.728, 1.122, 15.056], [-7.53, 2.303, 15.227], [-3.114, 3.818, 15.229], [-6.829, 4.969, 15.421], [-2.454, 6.52, 15.088], [-4.69, 5.727, 13.836], [-6.63, -2.315, 13.82], [-9.015, 4.2, 13.847], [-2.207, -0.778, 13.79], [-6.018, 0.402, 13.831], [-1.516, 1.935, 13.818], [-5.324, 3.079, 13.842], [-0.89, 4.595, 13.839], [-3.096, 3.831, 12.438], [-6.856, 4.98, 12.438], [-7.52, 2.298, 12.438], [-2.433, 6.512, 12.438], [-4.424, -1.532, 12.438], [0.0, 0.0, 12.438], [-3.76, 1.149, 12.438], [-8.183, -0.383, 12.438], [-1.548, 1.915, 11.073], [-5.308, 3.065, 11.073], [-5.972, 0.383, 11.073], [-0.885, 4.597, 11.073], [-4.645, 5.746, 11.073], [-9.068, 4.214, 11.073], [-2.212, -0.766, 11.073], [-6.635, -2.298, 11.073], [0.0, 0.0, 9.709], [-3.76, 1.149, 9.709], [-4.424, -1.532, 9.709], [-8.183, -0.383, 9.709], [-3.096, 3.831, 9.709], [-7.52, 2.298, 9.709], [-2.433, 6.512, 9.709], [-6.856, 4.98, 9.709], [-9.068, 4.214, 8.29], [-2.212, -0.766, 8.29], [-4.645, 5.746, 8.29], [-6.635, -2.298, 8.29], [-1.548, 1.915, 8.29], [-5.972, 0.383, 8.29], [-0.885, 4.597, 8.29], [-5.308, 3.065, 8.29], [-7.52, 2.298, 7.048], [-2.433, 6.512, 7.048], [-3.096, 3.831, 7.048], [-6.856, 4.98, 7.048], [0.0, 0.0, 7.048], [-4.424, -1.532, 7.048], [-8.183, -0.383, 7.048], [-3.76, 1.149, 7.048]]}}], "notes_on_the_results": {"notes": ["the sheet is chemically bound, by over 1 J/m², so mixed states may lie in its gap, and the barriers only say where the free sheet's edges would lie"]}, "run_times": ["starting structure from the learned potential PET-MAD, 2 runs (72 to 80 atoms): 46 to 55 s each on 16 vCPUs (AMD EPYC).", "r²SCAN+rVV10 relaxation in our DFT code, 2 runs (72 to 80 atoms): 426 to 469 s each on 16 vCPUs (AMD EPYC).", "r²SCAN+rVV10 single point in our DFT code, 2 runs (72 to 80 atoms): 137 to 139 s each on 60 vCPUs (AMD EPYC).", "r²SCAN+rVV10 single points on the whole and its two parts in our DFT code (72 atoms): 210 s on 16 vCPUs (AMD EPYC).", "r²SCAN+rVV10 single points on the whole and its two parts in our DFT code (80 atoms): 135 s on 16 vCPUs (AMD EPYC).", "single point in r²SCAN+rVV10, in our DFT code, 2 runs (48 to 56 atoms): 76 to 86 s each on 16 vCPUs (AMD EPYC, Intel Xeon)."]}